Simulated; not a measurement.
{"formula": "KFe2Al3Si2O10(OH)2", "space_group": "P1", "property": "refractive index and optical absorption", "method": {"name": "r²SCAN+U by independent particles, moved to HSE06's gap, without excitons, local fields, phonons or spin–orbit coupling", "program": "dft", "known_error": "We have no test on magnets, and in our tests on 54 other crystals with direct gaps over 1.2 eV, it missed the refractive index measured below the gap by 3% on average."}, "notes": ["In a magnet one shift for all transitions is crude, and those within an ion's own shell, which colour many such crystals, are missing.", "The onsets share the error of HSE06's gap. In our tests on 44 magnetic insulators of 3d metals, HSE06 missed the measured gap, mostly an edge of absorption, by 0.7 eV on average, and was usually too wide.", "The remaining notes are on the crystal's structure and ground state.", "In our tests on oxides, the gap in r²SCAN with a U missed measured ones by 0.5 eV on average, and was about as often too wide as too narrow.", "r²SCAN+U can choose the wrong magnetic order, or give one to a crystal that really has none."], "caution": "Some of these results are doubtful; see the notes after them.", "structure": {"cell": {"a": 5.332, "b": 5.353, "c": 10.301, "alpha": 95.74, "beta": 94.93, "gamma": 119.83}, "sites": [["K", "1a", 0.0051, -0.0028, 0.0002], ["Fe", "1a", 0.158, 0.832, 0.5018], ["Fe", "1a", 0.4923, 0.5047, 0.4992], ["Al", "1a", 0.2558, 0.5903, 0.7724], ["Al", "1a", 0.7361, 0.4061, 0.228], ["Al", "1a", 0.823, 0.1773, 0.4996], ["H", "1a", 0.0543, 0.0889, 0.3055], ["H", "1a", 0.8942, 0.9546, 0.6938], ["Si", "1a", 0.4108, 0.7529, 0.2268], ["Si", "1a", 0.5986, 0.2601, 0.7741], ["O", "1a", 0.0698, 0.6479, 0.1819], ["O", "1a", 0.0883, 0.1243, 0.4005], ["O", "1a", 0.169, 0.5092, 0.5975], ["O", "1a", 0.3746, 0.9582, 0.822], ["O", "1a", 0.4715, 0.4931, 0.1787], ["O", "1a", 0.4902, 0.838, 0.3911], ["O", "1a", 0.528, 0.5131, 0.8213], ["O", "1a", 0.5607, 0.2033, 0.6097], ["O", "1a", 0.6199, 0.0426, 0.1659], ["O", "1a", 0.7798, 0.4348, 0.4023], ["O", "1a", 0.858, 0.9103, 0.5989], ["O", "1a", 0.9341, 0.3626, 0.8322]], "relaxed_in": "r²SCAN+U (U = 2.5 eV on Fe)", "starting_structure": "a calculated one from the Materials Project"}, "values": {"refractive_index_at_long_wavelengths": 1.64, "electronic_permittivity": 2.7, "refractive_index_at_589_nm": 1.66, "refractive_index_at_589_nm_by_polarisation": {"nearly perpendicular to the ab plane": 1.65, "at 11° from b": 1.66, "at 20° from a": 1.67}, "birefringence_at_long_wavelengths": 0.012, "birefringence_at_589_nm": 0.015, "abbe_number": 54, "onset_of_direct_absorption_at_1_per_μm_eV": 3.96, "onset_above_band_gap_eV": 0.16, "onset_of_direct_absorption_at_10_per_μm_eV": 6.77, "direct_absorption_at_589_nm_per_μm": 0, "efficiency_of_an_ideal_solar_cell_0.5_μm_thick_by_direct_absorption_percent": 0.0}, "measured": ["Measured on KFe2Al(Si2Al2O10)(OH)2 (siderophyllite, C2/m): size of the birefringence 0.05."], "ground_state": {"method": "r²SCAN+U", "program": "dft", "energy_above_hull_meV_per_atom": 0, "magnetic_order": "antiferromagnetic"}, "notes_on_the_results": {"notes": ["Every transition is moved up by 0.52 eV, which makes the least direct gap 3.80 eV, as in HSE06. That is also its band gap.", "The transition across r²SCAN+U's least direct gap is forbidden or nearly so: its Kane energy 2|p|²/m is under 0.01 eV. The first transition at that point whose mean Kane energy is 1 eV or more lies 2.72 eV higher.", "Some polarisation reaches 1 per μm at 3.94 eV, but from 4.48 to 4.90 eV none does, and only at 6.10 eV do they all. The first polarisation lies at 19° from a and the last nearly perpendicular to the ab plane, 83° apart. In between, the strongest absorption falls back to 0.07 per μm, at 4.66 eV.", "Up to 11 eV, the mean ε₂, smoothed by 0.1 eV, has peaks of 0.13 at 4.1 eV and 2.2 at 10.0 eV.", "A weaker band lies below the main absorption, and the onset at 1 per μm may be either's."]}, "run_times": {"this_property": ["HSE06 single point with band energies (44 atoms, 12 k-points, bands at 6 k-points, spin-polarised): 2.0 min on 16 vCPUs (AMD EPYC).", "r²SCAN+U single point with independent-particle optics (44 atoms, 84 k-points, 267 bands, k·p interpolation between the k-points, spin-polarised): 5.9 min on 16 vCPUs (Intel Xeon).", "r²SCAN+U single point with independent-particle optics (44 atoms, 84 k-points, 1 k-point for the optics, 85 empty bands, spin-polarised): 2.5 min on 16 vCPUs (AMD EPYC).", "Together these used 2.8 vCPU-hours."]}}